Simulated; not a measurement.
{"formula": "Na2MnHfTe4", "space_group": "P2/m", "property": "magnetic ground state among collinear orders", "method": {"name": "r²SCAN+rVV10", "program": "dft", "known_error": "On insulators without a U in our tests, it told rightly whether a magnet has a net moment or is an antiferromagnet in 124 of 135, missed measured ordered moments by 0.4 μB on average, and gave an order to 9 of 22 that really have none. Its competing phases and elements may have used any of our builds. Put on one zero, their energies agreed within 0.13 meV per atom in nine of ten, but about one magnetic run in fifty ended in another state."}, "notes": ["The moments are spins alone, and a site's is that within a sphere whose radius is about 0.4 of its atom's shortest bond.", "The values with spin–orbit coupling rest on a further run, with no atom moved and the spins started along c. All the others leave it out."], "caution": "Some of these results are doubtful; see the notes after them.", "structure": {"cell": {"a": 7.28, "b": 4.162, "c": 7.759, "beta": 108.16}, "sites": [["Na", "1a", 0, 0, 0], ["Na", "1e", 0.5, 0.5, 0], ["Mn", "1f", 0, 0.5, 0.5], ["Hf", "1g", 0.5, 0, 0.5], ["Te", "2m", 0.2397, 0, 0.7153], ["Te", "2n", 0.2637, 0.5, 0.2767]], "relaxed_in": "r²SCAN+rVV10", "starting_structure": "a calculated one from the Alexandria database"}, "values": {"magnetic_order": "antiferromagnetic", "kind_of_order_is_decided_in_this_method": true, "net_moment_μB_per_formula_unit": 0.0, "site_moments_μB": {"Mn": [4.44, -4.44]}, "with_spin_orbit": {"sizes_of_spin_moments_μB": {"Mn": 4.44}}, "without_it_on_the_same_k_points": {"sizes_of_spin_moments_μB": {"Mn": 4.44}}, "list_of_orders": [{"order": "the ground state's order (spins opposed in all of the Mn–Mn pairs at 4.15 Å, none at 7.30 Å and none at 7.76 Å)", "energy_meV_per_magnetic_atom": -10.2}, {"order": "spins opposed in none of the Mn–Mn pairs at 4.15 Å, all at 7.30 Å and all at 7.76 Å", "energy_meV_per_magnetic_atom": -10.0}, {"order": "spins opposed in none of the Mn–Mn pairs at 4.15 Å, all at 7.30 Å and none at 7.76 Å", "energy_meV_per_magnetic_atom": -8.9}, {"order": "spins opposed in all of the Mn–Mn pairs at 4.15 Å, none at 7.30 Å and all at 7.76 Å", "energy_meV_per_magnetic_atom": -8.9}, {"order": "parallel spins", "energy_meV_per_magnetic_atom": 0}]}, "ground_state": {"method": "r²SCAN+rVV10", "program": "dft", "energy_above_hull_meV_per_atom": 22}, "notes_on_the_results": {"notes": ["By their coarse meshes of k-points, the list's energies can be several meV off.", "Spins are opposed in all of the Mn–Mn pairs at 4.16 Å. The spins form alternating (010) layers, 4.2 Å apart.", "This is the lowest state found from eight collinear starts. The list's distances and energies, per Mn, are from rougher runs with fewer k-points, on the structure relaxed from parallel spins. With the two compared states relaxed and with the full k-points, this state lies 9.6 meV per Mn below parallel spins. The list leaves out further states, from −1.2 up.", "Calculated moments can open a gap as narrow as this crystal's in one that is really a metal, as r²SCAN's do in TaSe₂, though a real gap may also be wider."]}}